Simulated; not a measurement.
{"formula": "RuAs2", "space_group": "Pnnm", "property": "core-level shift in X-ray photoemission", "of": {"line": "As 3d", "reference": "arsenic, in space group 166"}, "method": {"name": "r²SCAN without spin–orbit coupling, with a core electron taken out of one atom in a supercell of 48 atoms, and the valence electrons relaxed (ΔSCF). Our own script subtracts the reference crystal's result", "program": "VASP 6.6.1, with our DFT code and pydefect 0.10.1 for a charged supercell's images", "known_error": "In our tests on 31 lines of mostly covalent crystals with a gap and no oxygen or halogen, it missed the measured shifts by 0.3 eV on average, usually too high, and by about 0.9 in diamond, AlN and ZnS, while in ionic oxides most shifts were about 1 eV too high."}, "notes": ["The hole leaves the supercell charged. The screening part includes a correction of +0.11 eV for its periodic images, with the electrons' permittivity of 16.5 to 23.1 that our DFT code gives in r²SCAN.", "Counted from the valence band's top, as the known error's measurements of such crystals are too, a shift tells as much of that top as of the atom's charge. Counted from the Fermi level, as most spectra are, the line would lie higher by up to that top's real distance from the conduction band. The top is r²SCAN's, whose error differs between kinds of state, so a small shift between two crystals with unlike tops may be the functional's.", "A positive shift is a higher binding energy than the reference's. The initial-state part is from the level's depth in the ground state, and the screening part is positive where the hole is screened less well than in the reference. Satellites, vibrations and surfaces are left out.", "The level's depth is from the crystal's own cell, and the screening part from two runs of the supercell with the same settings, with the hole and without. There the hole's atom is a species of its own, and the others may have softer PAW files.", "The reference was calculated at its measured structure."], "caution": "Some of these results are doubtful; see the notes after them.", "structure": {"cell": {"a": 5.435, "b": 6.202, "c": 3.001}, "sites": [["Ru", "2a", 0, 0, 0], ["As", "4g", 0.1708, 0.3667, 0]], "relaxed_in": "r²SCAN", "starting_structure": "a measured one from the Crystallography Open Database"}, "values": {"binding_energy_from_the_valence_band_top_eV": 40.47, "binding_energy_shift_eV": -1.23, "initial_state_part_eV": -1.22, "screening_part_eV": -0.01, "counted_from": "the valence band's top", "reference_counted_from": "the Fermi level"}, "ground_state": {"method": "r²SCAN", "program": "our DFT code", "energy_above_hull_meV_per_atom": 0, "magnetic_order": "none"}, "notes_on_the_results": {"notes": ["In the supercell of the reference, arsenic, the hole raises the Fermi level by 0.2 eV, so these energies may all be too low by up to that much.", "The remaining notes are on the crystal's structure and ground state.", "At its size, the gap in r²SCAN is typically 20 to 40% too narrow, by our tests, and can be under half the real one."]}, "run_times": {"this_property": ["Our DFT code, r²SCAN DFPT permittivity and Born charges with their ground state (6 atoms, 320 k-points, 1,280-point k-mesh for the field's response in a reduced basis): 2.1 min on 16 vCPUs (AMD EPYC).", "pydefect, image-charge correction: 2 s on 4 vCPUs (AMD EPYC).", "Its runs, timed or not, include those on its reference."]}}